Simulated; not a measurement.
{"series": "Scattering at Al3Y(0001), with roughness on the atoms' scale", "what_changes": "the roughness", "about": "These values are gathered from the members' own records, and the series may have further members that aren't given here. A pair of members is compared in the methods that have both. The methods disagree on it if two put it in opposite orders, each by more than any stated margin, and it's otherwise too close to tell if one is within that margin. Signs are counted likewise. A percentage is null where the mean size is within the margin. Agreement between methods doesn't show that they're right.", "quantities": [{"quantity": "drift_lost", "methods_and_checks": ["Plane-wave PAW DFT in the DFT code gave the probabilities with which the face reflects each Bloch state at the Fermi level of a half-infinite crystal into each other one. Boltzmann's equation then gave what that costs a current along the face, with the crystal's own band velocities and one mean free path for all states. Nothing is fitted. Structures were relaxed in r²SCAN (with rVV10 under a sheet), in cells about 1 nm wide, but for steps and ordered layers. A learned potential first relaxed any defects and roughness, and annealed or melted any cover that was laid at random, which may have ordered. All methods share those structures. Faces and their endings were chosen by their geometry, and not by their energies. drift_lost is 0 for a face that keeps every electron's velocity along it, and 1 for a diffuse one, and it passes 1 where electrons are turned back. One minus it is the specularity that gives a thick film the same resistivity under Fuchs' boundary condition on this crystal's own Fermi surface. That isn't the one that the free-electron formula would fit, nor the share that keeps its wavevector. The added resistivity times the thickness is for one such face on a film that is much thicker than the mean free path, and doesn't depend on that path. Both are means over the current's directions in the face, unless one is named. A point defect's cross-section is the rise in drift_lost over the flat bare face's, times the area for each defect. The atoms are frozen. Left out are roughness on scales beyond the cell, any conduction by surface states or by a covering layer itself, collisions while an electron lingers at the face, and a thin film's own quantised bands. This method missed its lab check. The main method differed from 14 measured rises in resistivity of thin single-crystal films, of 6 elemental metals, by a factor of 1.8 on average (all too low), with a guessed roughness or cover and the other face diffuse. In the one magnet it was over fourfold too low. It differed from 12 measured effects of covering or roughening a face by a factor of 2.0 on average, and on differences between one metal's covers did hardly better than predicting none. Nearly all of those measurements are from one laboratory. No compound has a firm check. Earlier calculations of scattering at faces missed too. For adsorbates in eight small cells, a cutoff of 570 eV, a thicker slab and a denser self-consistent mesh each moved drift_lost by at most 1.5%, four times the summed k-points by at most 3% (but one bare face's by 7%), and a deeper and finer relaxation by at most 6%. Cells 1.5 times as wide moved it by at most 3% for four rough faces and by +13% for an oxidised one, and raised four lone adsorbates' cross-sections by 0 to 23%. A smearing of 0.2 eV can itself change a face's reflections. Quantum wave packets, in tight-binding models fitted to DFT, were run on wide unrelaxed films 4 to 10 nm thick, with a lifetime of 15 fs. Their rise over the bulk's resistivity was the following multiple of this model's for the same finite film: 1.07 to 1.4 for rough Cu(111) and Cu(100), 1.4 to 1.6 for rough Rh(111), 1.6 to 2.4 for rough Mo(100), 0.8 to 0.9 for flat Cu(111), 1.2 to 1.3 for flat Rh(111), and 1.6 to 1.9 for flat Mo(100). On flat Cu(100) they gave a rise of 2 to 4%, where this model gives under 0.5%."], "members": [{"member": "flat and bare", "r²SCAN": 0.336, "PBEsol": 0.335, "LAK": 0.323}, {"member": "half of a further layer, on random sites", "note": "A whole layer of the conductor is 2.29 Å thick.", "r²SCAN": 0.706, "PBEsol": 0.722, "LAK": 0.687}, {"member": "half of a further layer, as a strip between two straight steps", "note": "A whole layer of the conductor is 2.29 Å thick. Its steps are about 10.9 Å apart.", "r²SCAN": 0.6, "PBEsol": 0.622, "LAK": 0.59}], "agreement": {"margin": 0.02, "all methods": {"on_each_member's_sign": {"agree": 3, "disagree": 0}, "on_each_pair's_order": {"agree": 3, "disagree": 0}}, "PBEsol against r²SCAN": {"on_each_member's_sign": {"agree": 3, "disagree": 0}, "on_each_pair's_order": {"agree": 3, "disagree": 0}, "mean_difference": 0.0123, "mean_absolute_difference_as_percent_of_the_mean_size": 2.4, "mean_absolute_difference_in_changes_between_members_as_percent_of_their_mean_size": 6.2}, "LAK against r²SCAN": {"on_each_member's_sign": {"agree": 3, "disagree": 0}, "on_each_pair's_order": {"agree": 3, "disagree": 0}, "mean_difference": -0.014, "mean_absolute_difference_as_percent_of_the_mean_size": 2.6, "mean_absolute_difference_in_changes_between_members_as_percent_of_their_mean_size": 2.4}}}]}